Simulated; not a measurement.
{"series": "AlH2(MeCp)* → AlH(MeCp)* + H* (MeCp is methylcyclopentadienyl, C6H7), on the clean faces of conductors", "what_changes": "the face", "about": "These values are gathered from the members' own records, and the series may have further members that aren't given here. A pair of members is compared in the methods that have both. The methods disagree on it if two put it in opposite orders, each by more than any stated margin, and it's otherwise too close to tell if one is within that margin. Signs are counted likewise. A percentage is null where the mean size is within the margin. Agreement between methods doesn't show that they're right.", "quantities": [{"quantity": "the reaction's energy, in eV", "methods_and_checks": ["Plane-wave PAW DFT. rev-vdW-DF2 made the structures and vibrations, from starts that learned potentials proposed, and r²SCAN+rVV10, optB88-vdW and RPBE are single points on those structures. optB88-vdW is close kin to rev-vdW-DF2, so their agreement shows little, and RPBE has no dispersion, so it binds large fragments too weakly. A star marks what is adsorbed. Each fragment is alone in its cell on a clean face, where a film that grows is crowded and rough. Energies are electronic, with no zero-point energy unless they say so. Against 9 binding energies of H, O and small molecules on Ru, Rh and Ir, derived from measurements, the mean absolute error was 0.33 eV (29% of the mean size) in rev-vdW-DF2, 0.49 (43%) in r²SCAN+rVV10, 0.33 (29%) in optB88-vdW and 0.29 (25%) in RPBE. In rev-vdW-DF2, all of them were too strong. RPBE's error is mostly that of NH₃ and two alkanes, which it binds too weakly or not at all. In rev-vdW-DF2, 7 differences between them of over 0.2 eV (0.61 on average) were 25% off, and 100% had the right sign. So rev-vdW-DF2 missed our pass mark (0.2 eV and 25%, with differences under 50% off and 85% right in sign). Trends between faces are barely tested. No measured case had a halogen, a precursor or a large ligand, or was on Mo or a compound. In all 26 whole reactions that were checked against tabulated enthalpies (of metal halides, carbonyls and RuO₄), all four methods put the way from the gaseous precursor to the film too far uphill, by a mean 1.6 to 1.9 eV a molecule (47% to 57% of the mean size). Their spread doesn't show this error, and how it's shared among the steps is unknown."], "members": [{"member": "Al₃Sc(111)", "rev-vdW-DF2": -0.65, "r²SCAN+rVV10": -0.68, "optB88-vdW": -0.62, "RPBE": -0.58}, {"member": "D0₂₃-ZrAl₃(110)", "rev-vdW-DF2": 0.22, "r²SCAN+rVV10": 0.25, "optB88-vdW": 0.25, "RPBE": 0.18}], "agreement": {"margin": 0.05, "all methods but RPBE": {"on_each_member's_sign": {"agree": 2, "disagree": 0}, "on_each_pair's_order": {"agree": 1, "disagree": 0}}, "all methods": {"on_each_member's_sign": {"agree": 2, "disagree": 0}, "on_each_pair's_order": {"agree": 1, "disagree": 0}}, "r²SCAN+rVV10 against rev-vdW-DF2": {"on_each_member's_sign": {"agree": 2, "disagree": 0}, "on_each_pair's_order": {"agree": 1, "disagree": 0}, "mean_difference": 0.0, "mean_absolute_difference_as_percent_of_the_mean_size": 6.9, "mean_absolute_difference_in_changes_between_members_as_percent_of_their_mean_size": 6.9}, "optB88-vdW against rev-vdW-DF2": {"on_each_member's_sign": {"agree": 2, "disagree": 0}, "on_each_pair's_order": {"agree": 1, "disagree": 0}, "mean_difference": 0.03, "mean_absolute_difference_as_percent_of_the_mean_size": 6.9, "mean_absolute_difference_in_changes_between_members_as_percent_of_their_mean_size": 0.0}, "RPBE against rev-vdW-DF2": {"on_each_member's_sign": {"agree": 2, "disagree": 0}, "on_each_pair's_order": {"agree": 1, "disagree": 0}, "mean_difference": 0.015, "mean_absolute_difference_as_percent_of_the_mean_size": 12.6, "mean_absolute_difference_in_changes_between_members_as_percent_of_their_mean_size": 12.6}}}, {"quantity": "the barrier, as the rise from the reactants to the highest of them, the top and the products, in eV", "methods_and_checks": ["Plane-wave PAW DFT. rev-vdW-DF2 made the structures and vibrations, from starts that learned potentials proposed, and r²SCAN+rVV10, optB88-vdW and RPBE are single points on those structures. optB88-vdW is close kin to rev-vdW-DF2, so their agreement shows little, and RPBE has no dispersion, so it binds large fragments too weakly. A star marks what is adsorbed. Each fragment is alone in its cell on a clean face, where a film that grows is crowded and rough. Energies are electronic, with no zero-point energy unless they say so. Against 15 barriers of small molecules on Ru, Rh, Ir and NiAl, derived from measurements (three are those of functionals that match molecular beams, one of them RPBE), the mean absolute error was 0.41 eV (46% of the mean size) in rev-vdW-DF2, 0.50 (55%) in r²SCAN+rVV10, 0.35 (39%) in optB88-vdW and 0.16 (18%) in RPBE. On average rev-vdW-DF2 put the 7 from the gas 0.56 eV (77%) too low, the 5 splittings on the surface 0.29 eV (31%) too low and the 3 recombinations 0.28 eV (22%) too high. In rev-vdW-DF2, 29 differences between them of over 0.2 eV (0.87 on average) were 58% off, and 86% had the right sign. So rev-vdW-DF2 missed our pass mark (0.2 eV and 25%, with differences under 50% off and 85% right in sign). RPBE met it. Trends between faces are barely tested. No measured case had a halogen, a precursor or a large ligand, or was on Mo or a silicide. In all 26 whole reactions that were checked against tabulated enthalpies (of metal halides, carbonyls and RuO₄), all four methods put the way from the gaseous precursor to the film too far uphill, by a mean 1.6 to 1.9 eV a molecule (47% to 57% of the mean size). Their spread doesn't show this error, and how it's shared among the steps is unknown."]}]}